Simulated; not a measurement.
{"pair": "Rh–Ta", "atomic_numbers": [45, 73], "series": ["Short-range repulsion between Rh and another atom", "Short-range repulsion between Ta and another atom"], "about": "The energy of two neutral atoms as they're pushed together, over that of the separate atoms in the same method. It sets how an ion scatters and slows in plasma etching, sputtering and implantation. Each value is that of the lowest electronic state found with the nuclei at rest. A real collision can be too fast to stay in that state, and can eject electrons, and in a solid the neighbours change the last few eV.", "method": "All-electron calculations in PySCF, spin-unrestricted, with scalar relativity (spin-free X2C), Gaussian nuclei, density fitting and no spin–orbit coupling. The basis is Dyall's uncontracted all-electron triple-zeta one, to which we added even-tempered diffuse functions, and d and f functions in its gaps. It has no counterpoise correction. Of the functionals, r²SCAN is the main one, and only ωB97M-V has a term for dispersion.", "search": "At each distance r²SCAN searched the spins and the numbers of filled σ, π, δ and φ orbitals, in the like double-zeta basis, with real orbitals and the symmetry C2v. It moved one electron at a time, tried the neighbouring distances' configurations and orbitals, and tried opposite spins on the two atoms. The other methods ranked up to twelve of its configurations within 2 eV of its lowest, in that basis. Its own lowest few and each of theirs were then run in the triple-zeta basis, where each method gives its lowest. They all start from r²SCAN's orbitals, so they can miss a state that it puts higher or lacks, as where Hartree–Fock would part the two spins further, or slide into another of the same symmetry. No solution's stability was tested, so one may be a saddle point, and too high. For each free atom, up to eight within 2 eV were run in every method. A d-block atom was also run from every high-spin filling of its s and d orbitals, and of their hybrids. Under about 100 eV, Hartree–Fock then made a like search of its own for the pair, and gives the lower of its two results. MP2 and CCSD(T) weren't run on that search's states.", "correlated_methods": "CCSD(T) is unrestricted MP2 in the triple-zeta basis, plus the difference between CCSD(T) and MP2 in the double-zeta one, without its highest empty orbitals. For the pair it's the lowest over the configurations that are lowest in r²SCAN, ωB97M-V or MP2. A run with an amplitude over 0.6 has broken down, and isn't counted, for the pair or for an atom. CCSD(T) also needs the same Hartree–Fock determinant in both bases. So under 100 eV it isn't given where a jump in the difference between their MP2 correlation energies suggests otherwise, as at about 0.2% of points. MP2 and CCSD(T) correlate the outer 44 of the 118 electrons, and are given only at distances where a gap still lies between those and the rest. In MP2 tests of four heavy pairs that freeze shallow shells, that raised the repulsion by up to 4% at 20 to 110 eV, and by up to 16% at a few eV.", "formulas": "ZBL, Kr–C and Molière aren't calculations of this pair. They're the general screened Coulomb formulas that simulators of sputtering and implantation use, with the last two on Firsov's screening length, as in SDTrimSP's manual (Mutzke et al., report IPP 2019-02).", "numerical_checks": "A sample of 89 pairs was searched again, about twice as widely. Atoms with open d shells are the hardest to search, and there is one such atom in 39 of those pairs, and two in 14. Of the sample's 1845 distances, the second search was over 0.05 eV lower at 5 (at worst by 0.08 eV, for Mg–La at 2.2 Å, or 4% of its energy of 2.11 eV), and the first at 4 (at worst by 0.12 eV, for Br–Zr at 2 Å, or 7.1% of its energy of -1.67 eV). At 24 test geometries of 12 pairs, a much finer grid, exact integrals on the same density, and dropping fewer nearly dependent functions each moved r²SCAN's repulsion by at most 0.004 eV, and at most 0.7%.", "lab_check": "This sort of pair hasn't been checked against measurements, which we have only for pairs of noble gases. Pairs of noble gases missed our check against 26 curves of 14 pairs, which were fitted to the scattering of fast beams between 1954 and 1974, and mostly come from one review (Leonas, Sov. Phys. Usp. 15, 266 (1973)). At the middles of those curves, from 0.4 to 78 eV, r²SCAN's closest approach is off by a mean 5.4% (the mark was 5%, the signed mean is +3.7% and the worst 13%), CCSD(T)'s by 5.4% and the ZBL formula's by 9.7%. In its changes between pairs, of a mean 0.61 Å, r²SCAN is off by 21% (the mark was a third), with the right sign in 219 of the 222 over 0.1 Å.", "doubts": ["All the methods lack spin–orbit coupling, which is strong in Ta. In rough tests of six pairs with W, Pt, Pb or Bi (smeared r²SCAN without spin, in the double-zeta basis), it raised the repulsion by 8 to 48% at 2 to 5 eV, and moved it by up to 5% near 35 eV, and by at most 0.6% over 200 eV. So the last few eV are probably too low, and the free atom's spin needn't be the real one's.", "Some of these results are doubtful; see the notes after them."], "free_atoms_in_r²SCAN": {"Rh": {"spin": 3, "highest_filled_level_eV": -4.94, "spin_in_other_methods": {"LDA": 1, "MP2": 1}}, "Ta": {"spin": 3, "highest_filled_level_eV": -4.72}}, "energies_eV": [{"distance_Å": 0.35, "r²SCAN": 10879.9, "LDA": 10855.6, "PBE0": 10874.2, "ωB97M-V": 10879.6, "Hartree–Fock": 10890.3, "ZBL": 11897.0, "Kr–C": 10635.3, "Molière": 12219.5}, {"distance_Å": 0.4, "r²SCAN": 7435.5, "LDA": 7416.0, "PBE0": 7430.8, "ωB97M-V": 7435.5, "Hartree–Fock": 7442.1, "MP2": 7437.1, "CCSD(T)": 7439.0, "ZBL": 8166.4, "Kr–C": 7225.2, "Molière": 8684.9}, {"distance_Å": 0.45, "r²SCAN": 5163.5, "LDA": 5148.2, "PBE0": 5159.8, "ωB97M-V": 5163.5, "Hartree–Fock": 5167.0, "MP2": 5162.1, "CCSD(T)": 5164.1, "ZBL": 5765.4, "Kr–C": 5043.1, "Molière": 6301.3}, {"distance_Å": 0.5, "r²SCAN": 3627.4, "LDA": 3615.4, "PBE0": 3624.8, "ωB97M-V": 3627.6, "Hartree–Fock": 3629.0, "MP2": 3622.8, "CCSD(T)": 3625.2, "ZBL": 4163.7, "Kr–C": 3599.4, "Molière": 4641.6}, {"distance_Å": 0.6, "r²SCAN": 1928.9, "LDA": 1920.2, "PBE0": 1927.7, "ωB97M-V": 1929.7, "Hartree–Fock": 1930.9, "MP2": 1923.7, "CCSD(T)": 1926.6, "ZBL": 2289.0, "Kr–C": 1933.3, "Molière": 2601.2}, {"distance_Å": 0.7, "r²SCAN": 1094.8, "LDA": 1088.2, "PBE0": 1094.2, "ωB97M-V": 1095.8, "Hartree–Fock": 1098.1, "MP2": 1090.0, "CCSD(T)": 1093.3, "ZBL": 1326.7, "Kr–C": 1095.1, "Molière": 1502.4}, {"distance_Å": 0.8, "r²SCAN": 633.9, "LDA": 628.6, "PBE0": 633.7, "ωB97M-V": 635.1, "Hartree–Fock": 638.2, "MP2": 629.5, "CCSD(T)": 632.8, "ZBL": 799.8, "Kr–C": 644.3, "Molière": 886.4}, {"distance_Å": 0.9, "r²SCAN": 370.3, "LDA": 366.0, "PBE0": 370.4, "ωB97M-V": 371.4, "Hartree–Fock": 374.8, "MP2": 366.0, "CCSD(T)": 369.4, "ZBL": 497.6, "Kr–C": 389.5, "Molière": 531.4}, {"distance_Å": 1.0, "r²SCAN": 219.0, "LDA": 215.6, "PBE0": 219.3, "ωB97M-V": 220.1, "Hartree–Fock": 223.5, "MP2": 215.2, "CCSD(T)": 218.5, "ZBL": 317.9, "Kr–C": 240.2, "Molière": 322.6}, {"distance_Å": 1.1, "r²SCAN": 130.6, "LDA": 127.6, "PBE0": 131.0, "ωB97M-V": 131.7, "Hartree–Fock": 135.0, "MP2": 127.6, "CCSD(T)": 130.3, "ZBL": 207.9, "Kr–C": 150.4, "Molière": 197.8}, {"distance_Å": 1.2, "r²SCAN": 77.62, "LDA": 74.64, "PBE0": 78.0, "ωB97M-V": 78.53, "Hartree–Fock": 82.25, "MP2": 74.55, "CCSD(T)": 77.64, "ZBL": 138.8, "Kr–C": 95.19, "Molière": 122.3}, {"distance_Å": 1.3, "r²SCAN": 44.75, "LDA": 41.9, "PBE0": 45.1, "ωB97M-V": 45.67, "Hartree–Fock": 49.91, "MP2": 42.01, "CCSD(T)": 44.68, "ZBL": 94.43, "Kr–C": 60.8, "Molière": 76.13}, {"distance_Å": 1.4, "r²SCAN": 24.36, "LDA": 21.61, "PBE0": 24.77, "ωB97M-V": 25.3, "Hartree–Fock": 29.89, "MP2": 21.74, "CCSD(T)": 24.34, "ZBL": 65.36, "Kr–C": 39.12, "Molière": 47.68}, {"distance_Å": 1.5, "r²SCAN": 11.83, "LDA": 9.171, "PBE0": 12.31, "ωB97M-V": 12.81, "Hartree–Fock": 17.59, "MP2": 9.238, "CCSD(T)": 11.86, "ZBL": 45.95, "Kr–C": 25.31, "Molière": 30.02}, {"distance_Å": 1.6, "r²SCAN": 4.236, "LDA": 1.669, "PBE0": 4.787, "ωB97M-V": 5.285, "Hartree–Fock": 10.23, "MP2": 1.633, "CCSD(T)": 4.298, "ZBL": 32.76, "Kr–C": 16.46, "Molière": 18.98}, {"distance_Å": 1.8, "r²SCAN": -2.754, "LDA": -5.198, "PBE0": -2.103, "ωB97M-V": -1.584, "Hartree–Fock": 3.481, "MP2": -5.487, "CCSD(T)": -2.714, "ZBL": 17.26, "Kr–C": 7.047, "Molière": 7.675}, {"distance_Å": 2.0, "r²SCAN": -4.582, "LDA": -6.948, "PBE0": -3.884, "ωB97M-V": -3.333, "Hartree–Fock": 1.377, "MP2": -7.224, "CCSD(T)": -4.529, "ZBL": 9.447, "Kr–C": 3.056, "Molière": 3.142}], "closest_approach": {"about": "The turning point of a head-on collision with that energy in the centre-of-mass frame, by interpolating each method's energies.", "values": [{"energy_eV": 1, "distance_Å": {"r²SCAN": 1.666, "LDA": 1.613, "PBE0": 1.68, "ωB97M-V": 1.693, "MP2": 1.612, "CCSD(T)": 1.667, "ZBL": 2.824, "Kr–C": 2.271, "Molière": 2.26}, "formulas'_errors_in_%_of_r²SCAN's_distance": {"ZBL": 69.6, "Kr–C": 36.4, "Molière": 35.7}, "of_the_methods_but_Hartree–Fock": {"spread_in_%_of_r²SCAN's_distance": 4.9, "against_ZBL": "all stop the atoms closer together"}}, {"energy_eV": 3, "distance_Å": {"r²SCAN": 1.623, "LDA": 1.577, "PBE0": 1.634, "ωB97M-V": 1.645, "Hartree–Fock": 1.83, "MP2": 1.577, "CCSD(T)": 1.624, "ZBL": 2.408, "Kr–C": 2.004, "Molière": 2.01}, "formulas'_errors_in_%_of_r²SCAN's_distance": {"ZBL": 48.4, "Kr–C": 23.5, "Molière": 23.9}, "of_the_methods_but_Hartree–Fock": {"spread_in_%_of_r²SCAN's_distance": 4.1, "against_ZBL": "all stop the atoms closer together"}}, {"energy_eV": 10, "distance_Å": {"r²SCAN": 1.52, "LDA": 1.491, "PBE0": 1.525, "ωB97M-V": 1.531, "Hartree–Fock": 1.604, "MP2": 1.492, "CCSD(T)": 1.52, "ZBL": 1.981, "Kr–C": 1.717, "Molière": 1.741}, "formulas'_errors_in_%_of_r²SCAN's_distance": {"ZBL": 30.3, "Kr–C": 13.0, "Molière": 14.6}, "of_the_methods_but_Hartree–Fock": {"spread_in_%_of_r²SCAN's_distance": 2.6, "against_ZBL": "all stop the atoms closer together"}}, {"energy_eV": 30, "distance_Å": {"r²SCAN": 1.367, "LDA": 1.353, "PBE0": 1.369, "ωB97M-V": 1.372, "Hartree–Fock": 1.399, "MP2": 1.353, "CCSD(T)": 1.367, "ZBL": 1.627, "Kr–C": 1.461, "Molière": 1.5}, "formulas'_errors_in_%_of_r²SCAN's_distance": {"ZBL": 19.0, "Kr–C": 6.9, "Molière": 9.7}, "of_the_methods_but_Hartree–Fock": {"spread_in_%_of_r²SCAN's_distance": 1.4, "against_ZBL": "all stop the atoms closer together"}}, {"energy_eV": 100, "distance_Å": {"r²SCAN": 1.152, "LDA": 1.146, "PBE0": 1.152, "ωB97M-V": 1.154, "Hartree–Fock": 1.161, "MP2": 1.146, "CCSD(T)": 1.152, "ZBL": 1.285, "Kr–C": 1.189, "Molière": 1.242}, "formulas'_errors_in_%_of_r²SCAN's_distance": {"ZBL": 11.6, "Kr–C": 3.2, "Molière": 7.9}, "of_the_methods_but_Hartree–Fock": {"spread_in_%_of_r²SCAN's_distance": 0.7, "against_ZBL": "all stop the atoms closer together"}}, {"energy_eV": 300, "distance_Å": {"r²SCAN": 0.94, "LDA": 0.937, "PBE0": 0.94, "ωB97M-V": 0.941, "Hartree–Fock": 0.943, "MP2": 0.937, "CCSD(T)": 0.939, "ZBL": 1.013, "Kr–C": 0.954, "Molière": 1.015}, "formulas'_errors_in_%_of_r²SCAN's_distance": {"ZBL": 7.8, "Kr–C": 1.5, "Molière": 8.0}, "of_the_methods_but_Hartree–Fock": {"spread_in_%_of_r²SCAN's_distance": 0.4, "against_ZBL": "all stop the atoms closer together"}}, {"energy_eV": 1000, "distance_Å": {"r²SCAN": 0.716, "LDA": 0.715, "PBE0": 0.716, "ωB97M-V": 0.717, "Hartree–Fock": 0.717, "MP2": 0.716, "CCSD(T)": 0.716, "ZBL": 0.755, "Kr–C": 0.717, "Molière": 0.777}, "formulas'_errors_in_%_of_r²SCAN's_distance": {"ZBL": 5.4, "Kr–C": 0.0, "Molière": 8.4}, "of_the_methods_but_Hartree–Fock": {"spread_in_%_of_r²SCAN's_distance": 0.2, "against_ZBL": "all stop the atoms closer together"}}, {"energy_eV": 3000, "distance_Å": {"r²SCAN": 0.529, "LDA": 0.528, "PBE0": 0.529, "ωB97M-V": 0.529, "Hartree–Fock": 0.529, "MP2": 0.528, "CCSD(T)": 0.528, "ZBL": 0.554, "Kr–C": 0.528, "Molière": 0.575}, "formulas'_errors_in_%_of_r²SCAN's_distance": {"ZBL": 4.7, "Kr–C": -0.1, "Molière": 8.7}, "of_the_methods_but_Hartree–Fock": {"spread_in_%_of_r²SCAN's_distance": 0.1, "against_ZBL": "all stop the atoms closer together"}}]}, "momentum_transfer_cross_section": {"about": "The classical scattering integral of 1 − cos θ over the impact area, at that energy in the centre-of-mass frame, by our own quadrature. A calculated curve counts only where it's positive, so the pair's attraction is left out. The nuclear stopping is the energy that the moving atom loses to one at rest, integrated over the impact area, and so is that area times half its loss in a head-on collision. It's for the elements' mean masses, and leaves out electronic stopping.", "values": [{"energy_eV": 100, "area_Å²": {"r²SCAN": 4.7, "LDA": 4.64, "PBE0": 4.7, "ωB97M-V": 4.71, "MP2": 4.64, "CCSD(T)": 4.69, "ZBL": 5.96, "Kr–C": 5.02, "Molière": 5.42}, "formulas'_errors_in_%_of_r²SCAN's_area": {"ZBL": 26.9, "Kr–C": 7.0, "Molière": 15.3}, "nuclear_stopping": {"Rh on Ta": {"energy_in_the_laboratory_eV": 157, "eV_Å²": {"r²SCAN": 340.0, "ZBL": 432.0}}, "Ta on Rh": {"energy_in_the_laboratory_eV": 276, "eV_Å²": {"r²SCAN": 599.0, "ZBL": 760.0}}}}, {"energy_eV": 300, "area_Å²": {"r²SCAN": 3.21, "LDA": 3.19, "PBE0": 3.21, "ωB97M-V": 3.21, "MP2": 3.19, "CCSD(T)": 3.21, "ZBL": 3.77, "Kr–C": 3.31, "Molière": 3.7}, "formulas'_errors_in_%_of_r²SCAN's_area": {"ZBL": 17.6, "Kr–C": 3.3, "Molière": 15.3}, "nuclear_stopping": {"Rh on Ta": {"energy_in_the_laboratory_eV": 471, "eV_Å²": {"r²SCAN": 698.0, "ZBL": 820.0}}, "Ta on Rh": {"energy_in_the_laboratory_eV": 828, "eV_Å²": {"r²SCAN": 1230.0, "ZBL": 1440.0}}}}, {"energy_eV": 1000, "area_Å²": {"r²SCAN": 1.93, "LDA": 1.92, "PBE0": 1.93, "ωB97M-V": 1.93, "MP2": 1.92, "CCSD(T)": 1.93, "ZBL": 2.16, "Kr–C": 1.94, "Molière": 2.25}, "formulas'_errors_in_%_of_r²SCAN's_area": {"ZBL": 11.7, "Kr–C": 0.4, "Molière": 16.7}, "nuclear_stopping": {"Rh on Ta": {"energy_in_the_laboratory_eV": 1569, "eV_Å²": {"r²SCAN": 1400.0, "ZBL": 1560.0}}, "Ta on Rh": {"energy_in_the_laboratory_eV": 2758, "eV_Å²": {"r²SCAN": 2460.0, "ZBL": 2750.0}}}}, {"energy_eV": 3000, "area_Å²": {"r²SCAN": 1.09, "LDA": 1.09, "PBE0": 1.09, "ωB97M-V": 1.09, "MP2": 1.09, "CCSD(T)": 1.09, "ZBL": 1.2, "Kr–C": 1.09, "Molière": 1.29}, "formulas'_errors_in_%_of_r²SCAN's_area": {"ZBL": 9.8, "Kr–C": -0.3, "Molière": 18.3}, "nuclear_stopping": {"Rh on Ta": {"energy_in_the_laboratory_eV": 4706, "eV_Å²": {"r²SCAN": 2380.0, "ZBL": 2610.0}}, "Ta on Rh": {"energy_in_the_laboratory_eV": 8275, "eV_Å²": {"r²SCAN": 4180.0, "ZBL": 4590.0}}}}]}, "electronic_states": {"about": "In r²SCAN. The screening is the energy as a share of the bare nuclei's repulsion. The spin is the excess of electrons with one spin over those with the other, or 2S. Where S² is well over S(S + 1), the determinant mixes several spin states, and its spin needn't be the true ground state's. Other methods' spins are given where their lowest configuration's differs. A dipole is positive if the second atom's end is. The next configuration's energy is over the lowest's, and is given only where one that was run lies within 1 eV. It has to differ in its numbers of σ, π, δ or φ electrons, or of doubly filled orbitals.", "values": [{"distance_Å": 0.35, "screening": 0.0805, "electrons": "41 σ, 48 π, 24 δ, 5 φ", "spin": 2, "S²": 2.0, "highest_filled_level_eV": -1.91, "dipole_D": 2.56, "spin_in_other_methods": {"LDA": 0, "PBE0": 0, "ωB97M-V": 0, "Hartree–Fock": 0}, "next_configuration_eV": 0.02, "starts_tried": 11}, {"distance_Å": 0.4, "screening": 0.0629, "electrons": "42 σ, 48 π, 24 δ, 4 φ", "spin": 0, "S²": 0.77, "highest_filled_level_eV": -3.45, "dipole_D": -1.31, "next_configuration_eV": 0.69, "starts_tried": 26}, {"distance_Å": 0.45, "screening": 0.0491, "electrons": "42 σ, 50 π, 22 δ, 4 φ", "spin": 4, "S²": 6.02, "highest_filled_level_eV": -3.64, "dipole_D": -2.59, "next_configuration_eV": 0.02, "starts_tried": 25}, {"distance_Å": 0.5, "screening": 0.0383, "electrons": "43 σ, 50 π, 21 δ, 4 φ", "spin": 4, "S²": 6.0, "highest_filled_level_eV": -3.62, "dipole_D": 1.1, "next_configuration_eV": 0.36, "starts_tried": 34}, {"distance_Å": 0.6, "screening": 0.0245, "electrons": "43 σ, 50 π, 21 δ, 4 φ", "spin": 4, "S²": 6.0, "highest_filled_level_eV": -2.73, "dipole_D": 0.92, "spin_in_other_methods": {"LDA": 2, "PBE0": 2}, "next_configuration_eV": 0.15, "starts_tried": 21}, {"distance_Å": 0.7, "screening": 0.0162, "electrons": "44 σ, 50 π, 20 δ, 4 φ", "spin": 4, "S²": 6.0, "highest_filled_level_eV": -4.2, "dipole_D": 0.39, "next_configuration_eV": 0.83, "starts_tried": 21}, {"distance_Å": 0.8, "screening": 0.0107, "electrons": "44 σ, 50 π, 20 δ, 4 φ", "spin": 2, "S²": 2.55, "highest_filled_level_eV": -4.54, "dipole_D": 0.77, "spin_in_other_methods": {"Hartree–Fock": 4}, "next_configuration_eV": 0.2, "starts_tried": 19}, {"distance_Å": 0.9, "screening": 0.00704, "electrons": "44 σ, 50 π, 20 δ, 4 φ", "spin": 2, "S²": 2.02, "highest_filled_level_eV": -4.53, "dipole_D": 2.12, "spin_in_other_methods": {"Hartree–Fock": 4}, "next_configuration_eV": 0.48, "starts_tried": 17}, {"distance_Å": 1.0, "screening": 0.00463, "electrons": "44 σ, 50 π, 20 δ, 4 φ", "spin": 2, "S²": 2.13, "highest_filled_level_eV": -4.4, "dipole_D": 1.73, "spin_in_other_methods": {"Hartree–Fock": 4}, "next_configuration_eV": 0.57, "starts_tried": 17}, {"distance_Å": 1.1, "screening": 0.00304, "electrons": "44 σ, 50 π, 20 δ, 4 φ", "spin": 2, "S²": 2.2, "highest_filled_level_eV": -4.27, "dipole_D": 1.5, "next_configuration_eV": 0.27, "starts_tried": 22}, {"distance_Å": 1.2, "screening": 0.00197, "electrons": "45 σ, 49 π, 20 δ, 4 φ", "spin": 0, "S²": 1.06, "highest_filled_level_eV": -3.87, "dipole_D": 1.21, "spin_in_other_methods": {"LDA": 2, "PBE0": 2, "ωB97M-V": 2, "Hartree–Fock": 2, "MP2": 2}, "next_configuration_eV": 0.09, "starts_tried": 32}, {"distance_Å": 1.3, "screening": 0.00123, "electrons": "45 σ, 48 π, 21 δ, 4 φ", "spin": 2, "S²": 2.01, "highest_filled_level_eV": -3.63, "dipole_D": 0.59, "next_configuration_eV": 0.24, "starts_tried": 34}, {"distance_Å": 1.4, "screening": 0.000721, "electrons": "45 σ, 48 π, 21 δ, 4 φ", "spin": 2, "S²": 2.01, "highest_filled_level_eV": -3.65, "dipole_D": 0.55, "next_configuration_eV": 0.59, "starts_tried": 33}, {"distance_Å": 1.5, "screening": 0.000375, "electrons": "45 σ, 48 π, 21 δ, 4 φ", "spin": 2, "S²": 2.01, "highest_filled_level_eV": -3.67, "dipole_D": 0.76, "next_configuration_eV": 0.76, "starts_tried": 30}, {"distance_Å": 1.6, "screening": 0.000143, "electrons": "45 σ, 48 π, 21 δ, 4 φ", "spin": 2, "S²": 2.02, "highest_filled_level_eV": -3.68, "dipole_D": 1.13, "spin_in_other_methods": {"MP2": 0}, "next_configuration_eV": 0.66, "starts_tried": 30}, {"distance_Å": 1.8, "screening": -0.000105, "electrons": "45 σ, 48 π, 21 δ, 4 φ", "spin": 2, "S²": 2.02, "highest_filled_level_eV": -3.74, "dipole_D": 1.8, "spin_in_other_methods": {"MP2": 0}, "next_configuration_eV": 0.38, "starts_tried": 35}, {"distance_Å": 2.0, "screening": -0.000194, "electrons": "45 σ, 48 π, 21 δ, 4 φ", "spin": 2, "S²": 2.02, "highest_filled_level_eV": -3.79, "dipole_D": 2.12, "spin_in_other_methods": {"MP2": 0}, "next_configuration_eV": 0.64, "starts_tried": 35}]}, "convergence_with_the_basis": [{"distance_Å": 0.5, "r²SCAN_eV": {"double_zeta": 3658.6, "triple_zeta": 3627.4, "quadruple_zeta": 3619.5}, "triple_over_quadruple_in_%": 0.2}, {"distance_Å": 0.9, "r²SCAN_eV": {"double_zeta": 377.1, "triple_zeta": 370.3, "quadruple_zeta": 367.7}, "triple_over_quadruple_in_%": 0.7}, {"distance_Å": 1.4, "r²SCAN_eV": {"double_zeta": 25.09, "triple_zeta": 24.36, "quadruple_zeta": 24.07}, "triple_over_quadruple_in_%": 1.2}, {"distance_Å": 1.6, "r²SCAN_eV": {"double_zeta": 4.568, "triple_zeta": 4.236, "quadruple_zeta": 4.105}, "triple_over_quadruple_in_%": 3.2}], "against_VASP": {"about": "How close VASP's PAW files can come. These are other runs than those above: r²SCAN without spin and with Fermi smearing of 0.3 eV, for the pair and its atoms, so that both codes treat spin and occupations alike. The values are free energies. VASP had its PBE-made files, a cubic box of 11 Å and the stated cutoff. Its error is against PySCF with all electrons, and includes those of its frozen cores, its overlapping spheres, its cutoff and its box, and that of PySCF's basis. The box's reached 3.5% in tests with Cs, at 3 eV. VASP's error is given as a percentage only where the all-electron repulsion is over 3 eV. A null is a run that didn't converge or finish, as VASP's may not where its spheres overlap far.", "values": [{"distance_Å": 1.1, "all_electrons_eV": 129.2, "VASP_eV": {"Rh and Ta at 400 eV": 20.22, "Rh_pv and Ta_pv at 400 eV": 143.1, "Rh_sv_GW and Ta_sv_GW at 900 eV": 141.1}, "error_in_%": {"Rh and Ta at 400 eV": -84.4, "Rh_pv and Ta_pv at 400 eV": 10.7, "Rh_sv_GW and Ta_sv_GW at 900 eV": 9.2}}, {"distance_Å": 1.2, "all_electrons_eV": 75.91, "VASP_eV": {"Rh and Ta at 400 eV": 8.665, "Rh_pv and Ta_pv at 400 eV": 88.43, "Rh_sv_GW and Ta_sv_GW at 900 eV": 83.38}, "error_in_%": {"Rh and Ta at 400 eV": -88.6, "Rh_pv and Ta_pv at 400 eV": 16.5, "Rh_sv_GW and Ta_sv_GW at 900 eV": 9.8}}, {"distance_Å": 1.3, "all_electrons_eV": 43.2, "VASP_eV": {"Rh and Ta at 400 eV": 2.633, "Rh_pv and Ta_pv at 400 eV": 51.49, "Rh_sv_GW and Ta_sv_GW at 900 eV": 47.11}, "error_in_%": {"Rh and Ta at 400 eV": -93.9, "Rh_pv and Ta_pv at 400 eV": 19.2, "Rh_sv_GW and Ta_sv_GW at 900 eV": 9.1}}, {"distance_Å": 1.4, "all_electrons_eV": 22.96, "VASP_eV": {"Rh and Ta at 400 eV": -0.787, "Rh_pv and Ta_pv at 400 eV": 27.81, "Rh_sv_GW and Ta_sv_GW at 900 eV": 24.79}, "error_in_%": {"Rh and Ta at 400 eV": -103.4, "Rh_pv and Ta_pv at 400 eV": 21.1, "Rh_sv_GW and Ta_sv_GW at 900 eV": 8.0}}, {"distance_Å": 1.5, "all_electrons_eV": 10.51, "VASP_eV": {"Rh and Ta at 400 eV": -3.357, "Rh_pv and Ta_pv at 400 eV": 13.2, "Rh_sv_GW and Ta_sv_GW at 900 eV": 11.32}, "error_in_%": {"Rh and Ta at 400 eV": -131.9, "Rh_pv and Ta_pv at 400 eV": 25.6, "Rh_sv_GW and Ta_sv_GW at 900 eV": 7.7}}, {"distance_Å": 1.6, "all_electrons_eV": 2.971, "VASP_eV": {"Rh and Ta at 400 eV": -5.024, "Rh_pv and Ta_pv at 400 eV": 4.44, "Rh_sv_GW and Ta_sv_GW at 900 eV": 3.338}}, {"distance_Å": 1.8, "all_electrons_eV": -3.99, "VASP_eV": {"Rh and Ta at 400 eV": -6.492, "Rh_pv and Ta_pv at 400 eV": -3.53, "Rh_sv_GW and Ta_sv_GW at 900 eV": -3.91}}, {"distance_Å": 2.0, "all_electrons_eV": -5.846, "VASP_eV": {"Rh and Ta at 400 eV": -6.587, "Rh_pv and Ta_pv at 400 eV": -5.693, "Rh_sv_GW and Ta_sv_GW at 900 eV": -5.833}}, {"distance_Å": 2.2, "all_electrons_eV": -5.746, "VASP_eV": {"Rh and Ta at 400 eV": -5.949, "Rh_pv and Ta_pv at 400 eV": -5.691, "Rh_sv_GW and Ta_sv_GW at 900 eV": -5.735}}, {"distance_Å": 2.4, "all_electrons_eV": -4.949, "VASP_eV": {"Rh and Ta at 400 eV": -4.997, "Rh_pv and Ta_pv at 400 eV": -4.921, "Rh_sv_GW and Ta_sv_GW at 900 eV": -4.93}}]}, "notes_on_the_results": {"doubts": ["At 0.8, 1.1 Å a coupled-cluster amplitude is over 0.25, so one determinant describes the pair poorly, and MP2 and CCSD(T) are less sure there.", "At 1.4, 1.5, 1.6, 1.8, 2 Å MP2 is over 1.5 eV and over 10% from CCSD(T), so its second order isn't enough there."]}, "run_times": ["a free atom's levels in PySCF, in r²SCAN and then Hartree–Fock, to choose its frozen core, 2 runs (1 atoms): 23 to 37 s each on 16 vCPUs (AMD EPYC).", "all-electron runs of a free atom in PySCF: a search of its configurations in r²SCAN, and then LDA, PBE0, ωB97M-V, Hartree–Fock, MP2 and CCSD(T), 2 runs (1 atoms): 159 to 904 s each on 16 vCPUs (AMD EPYC, Intel Xeon).", "all-electron runs of the pair at each distance in PySCF: a search of its configurations in r²SCAN, and then LDA, PBE0, ωB97M-V, Hartree–Fock, MP2 and CCSD(T) (2 atoms): 28,614 s on 32 vCPUs (AMD EPYC).", "a search of the pair's configurations, in all-electron Hartree–Fock in PySCF (2 atoms): 6,490 s on 32 vCPUs (AMD EPYC).", "all-electron runs of a free atom in PySCF, from each high-spin filling of its s and d orbitals: r²SCAN, LDA, PBE0, ωB97M-V, Hartree–Fock, MP2 and CCSD(T), 2 runs (1 atoms): 159 to 294 s each on 16 vCPUs (AMD EPYC).", "all-electron r²SCAN single points without spin in PySCF, of the pair and its atoms (2 atoms): 595 s on 16 vCPUs (AMD EPYC)."]}